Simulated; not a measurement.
{"formula": "TaMn2", "space_group": "P6_3/mmc", "property": "relaxed structure and ground state", "method": {"name": "AM05", "program": "VASP 6.6.1", "in_general": "The crystal is relaxed with density functional theory in VASP, a plane-wave PAW code, using AM05, a GGA functional, with spin. DFT starts from a learned potential's guess (PET-MAD or PET-OMat) where that lies near the starting structure, and from the starting structure too where the guess goes far. A few collinear magnetic orders are tried wherever a moment survives, and the relaxation keeps the starting symmetry unless such an order lowers it. All this is at 0 K, for perfectly ordered crystals, without zero-point energy, spin–orbit coupling, a Hubbard U or long-range dispersion forces. VASP gives the energies, forces and stresses, and our own optimiser moves the atoms and the cell, with the stress corrected for the finite cutoff."}, "values": {"volume_Å3_per_atom": 12.63, "density_g_per_cm3": 12.75, "formation_energy_eV_per_atom": -0.285, "band_gap_eV": 0.0, "magnetic_order": "none"}, "structure": {"cell": {"a": 4.741, "c": 7.783}, "sites": [["Ta", "4f", "1/3", "2/3", 0.0626], ["Mn", "2a", 0, 0, 0], ["Mn", "6h", 0.8281, 0.6562, 0.25]], "relaxed_in": "AM05", "starting_structure": "a calculated one from the Materials Project", "before_relaxation": {"space_group": "P6_3/mmc", "cell": {"a": 4.952, "c": 7.869}, "sites": [["Ta", "4f", "1/3", "2/3", 0.0603], ["Mn", "2a", 0, 0, 0], ["Mn", "6h", 0.8301, 0.6602, 0.25]]}}, "notes_on_the_results": {"notes": ["Relaxed TaMn₂: space group P6_3/mmc, 12 atoms in the primitive cell, 12.63 Å³ per atom, 12.75 g/cm³", "Neighbours: Ta has 12 Mn (3 at 2.77 and 9 at 2.78 Å) and 4 Ta (3 at 2.91 and 1 at 2.92 Å). Mn1 has 6 Mn at 2.40 Å and 6 Ta at 2.78 Å [icosahedron]. Mn2 has 6 Mn (2 at 2.30, 2 at 2.40 and 2 at 2.44 Å) and 6 Ta (2 at 2.77 and 4 at 2.78 Å) [icosahedron].", "Formation energy: −0.285 eV per atom, from bcc Ta (space group Im-3m) and fcc Mn (space group Fm-3m, not its usual form).", "Magnetism: no moments.", "No state is clearly lower than this one, of those found from 31 collinear starts. On the structure relaxed from parallel spins, rougher runs with fewer k-points give the states these energies in meV per magnetic atom, by the share of pairs that are opposed: 2/3 of Mn2–Mn2 at 2.30 Å and 2/3 of Mn1–Mn2 at 4.08 Å (0.3 μB on Mn), −0.7; none of Mn2–Mn2 at 2.30 Å and half of Mn1–Mn2 at 4.08 Å (0.3 μB on only 3/4 of the Mn), −0.7; no moments, 0. With each relaxed and with the full k-points, the lowest of them lies 1.0 meV per magnetic atom below this state, which is too little to count. The atoms that count as magnetic here are 3/4 of the Mn.", "Band gap (AM05): none, so it is a metal. The density of states at the Fermi level, averaged over about 0.1 eV, is 1.62 per eV per atom."]}, "run_times": {"this_calculation": ["VASP, AM05 single point, 33 runs (12 atoms): from 72 s (196 k-points, light settings) to 41 min (196 k-points, spin-polarised, light settings) on 16 vCPUs, summing to 3.1 h.", "VASP, AM05 single point, 7 runs (24 atoms, spin-polarised): from 10 min (160 k-points) to 30 min (250 k-points) on 32 vCPUs, summing to 2.3 h.", "The learned potential PET-OMat, finite-difference Hessian to precondition DFT's relaxation, 6 runs: from 9 s (12 atoms) to 18 s (24 atoms) on 4 vCPUs, summing to 79 s.", "VASP, AM05 relaxation, 3 runs (12 atoms): from 5.6 min (196 k-points, 4 steps) to 34 min (144 k-points, spin-polarised, 8 steps) on 16 vCPUs, summing to 60 min.", "VASP, AM05 relaxation, 3 runs (24 atoms, spin-polarised): from 69 min (250 k-points, 4 steps) to 1.9 h (60 k-points, 10 steps) on 32 vCPUs, summing to 4.3 h.", "VASP, AM05 single point with band energies (12 atoms, 405 k-points, bands at 88 k-points): 3.8 min on 16 vCPUs (Intel Xeon).", "Together these used 277 vCPU-hours."]}}